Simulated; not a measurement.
{"formula": "Y4RhTe3", "space_group": "P2/c", "property": "band gap", "method": {"name": "HSE06, without phonons or spin–orbit coupling", "program": "dft", "known_error": "In our tests HSE06 closed several narrow gaps, of up to 0.3 eV, and an optical one of 0.75 eV. A zero can also be false where the real crystal has a lower symmetry."}, "notes": ["The calculation keeps the crystal's symmetry, so it could miss a gap that needs orbitals or charges to order, or atoms to pair."], "values": {"band_gap_eV": 0.0, "band_gap_with_spin_orbit_eV": null}, "structure": {"cell": {"a": 7.638, "b": 8.641, "c": 7.263, "beta": 109.05}, "sites": [["Y", "4g", 0.215, 0.1115, 0.0057], ["Y", "4g", 0.2259, 0.3375, 0.4706], ["Rh", "2e", 0, 0.1143, 0.25], ["Te", "2e", 0, 0.6152, 0.25], ["Te", "2f", 0.5, 0.3875, 0.25], ["Te", "2f", 0.5, 0.8777, 0.25]], "relaxed_in": "r²SCAN+rVV10", "starting_structure": "a calculated one from the Alexandria database"}, "ground_state": {"method": "r²SCAN+rVV10", "program": "dft", "energy_above_hull_meV_per_atom": 24, "band_gap_eV": 0.0, "band_gap_with_spin_orbit_eV": 0.0, "magnetic_order": "none"}, "notes_on_the_results": {"notes": ["HSE06 with spin–orbit coupling wasn't run, since so plain a metal would have no gap with it either."]}, "run_times": {"this_property": ["HSE06 single point with band energies (16 atoms, 40 k-points, bands at 11 k-points): 52 s on 32 vCPUs (Intel Xeon).", "HSE06 single point (16 atoms, 40 k-points): 74 s on 32 vCPUs (Intel Xeon).", "Together these used 67 vCPU-minutes."]}}